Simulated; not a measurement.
{"formula": "YbCd2Sb2", "space_group": "P-3m1", "property": "relaxed structure and formation energy", "method": {"name": "r²SCAN+rVV10", "program": "our DFT code", "known_error": "On compounds with a large volume per atom in our tests, it missed measured formation enthalpies by 0.06 eV per atom and volumes by 1.7% on average."}, "notes": ["A learned potential took the relaxation's first steps, and DFT finished it. No distortion of lower symmetry was looked for, except any that an order of spins or orbitals brings, so the crystal may be unstable against one.", "The hull is built from a list of measured and predicted phases of these elements, in the same method. Most of those were relaxed by a learned potential and then loosely by DFT, which in a few left the potential's cell as it was.", "The states at the Fermi level are averaged over about 0.1 eV.", "The formation energy is relative to fcc Yb, hcp Cd and rhombohedral Sb.", "Our list of phases has no other structure of this formula, so none was compared.", "r²SCAN binds trivalent Yb too weakly, by about 0.6 eV for each Yb atom beyond its usual error, and divalent YbCl₂ by 0.4, in our tests against measurement."], "caution": "Some of these results are doubtful; see the notes after them.", "values": {"formation_energy_eV_per_atom": -0.549, "energy_above_hull_meV_per_atom": 0, "cohesive_energy_eV_per_atom": 2.65, "band_gap_eV": 0.0, "states_at_fermi_level_per_eV_per_atom": 0.17, "unenhanced_sommerfeld_coefficient_mJ_per_K2_per_mol_of_atoms": 0.4, "density_g_per_cm3": 7.65, "volume_Å3_per_atom": 27.84, "magnetic_order": "none", "formation_energy_with_spin_orbit_eV_per_atom": -0.536, "band_gap_with_spin_orbit_eV": 0.0, "states_at_fermi_level_with_spin_orbit_per_eV_per_atom": null, "dimensions_of_bonding": 3, "is_polar": false, "nearest_neighbours_Å": {"Cd–Sb": 2.87, "Yb–Sb": 3.19}, "neighbours": {"Yb": "6 Sb at 3.19 Å and 6 Cd at 3.83 Å", "Cd": "4 Sb (3 at 2.87 and 1 at 2.97 Å), 3 Cd at 3.32 Å and 3 Yb at 3.83 Å", "Sb": "4 Cd (3 at 2.87 and 1 at 2.97 Å) and 3 Yb at 3.19 Å"}, "lowest_mixture_of_other_formulas": [{"formula": "Yb11Cd6Sb12", "space_group": "C2/m", "share_of_atoms": 0.527, "formation_energy_eV_per_atom": -0.88, "structure_is_by_analogy": true}, {"formula": "CdSb", "space_group": "Pbca", "share_of_atoms": 0.364, "formation_energy_eV_per_atom": -0.082, "structure_is_from": "the Materials Project"}, {"formula": "Cd", "share_of_atoms": 0.109}], "energy_above_that_mixture_meV_per_atom": -55}, "structure": {"cell": {"a": 4.652, "c": 7.428}, "sites": [["Yb", "1a", 0, 0, 0], ["Cd", "2d", "1/3", "2/3", 0.3684], ["Sb", "2d", "1/3", "2/3", 0.7681]], "relaxed_in": "r²SCAN+rVV10", "before_relaxation": {"source": "a calculated one from the Materials Project", "space_group": "P-3m1", "cell": {"a": 4.718, "c": 7.604}, "sites": [["Yb", "1a", 0, 0, 0], ["Cd", "2d", "1/3", "2/3", 0.3681], ["Sb", "2d", "1/3", "2/3", 0.7664]]}}, "notes_on_the_results": {"notes": ["The values with spin–orbit coupling rest on a further run, with no atom moved. All the others leave it out. In our tests on six compounds, our DFT code and VASP differed by 0.01 eV per atom on average in the coupling's effect on the formation energy. The states vary steeply with energy near the Fermi level, so their average can be far from the density at that level itself.", "The relaxed crystal is itself among the listed phases, one from the Materials Project, and the Materials Project or the COD lists a sample in its space group.", "No lower state came from starting with parallel spins.", "It has no gap, as the valence and conduction bands overlap, by at least 0.25 eV. r²SCAN puts ytterbium's filled 4f states too high, which often closes a gap. In that functional the crystal's electrons nearly fill whole bands, so the real one may well be a semiconductor.", "With spin–orbit coupling it has no gap, as the valence and conduction bands overlap by at least 0.20 eV. Without it there is none, as they overlap by at least 0.25 eV. The two overlaps come from different k-points, so a change in them needn't all be the coupling's."]}, "run_times": {"relaxation_and_ground_state": ["Our DFT code, r²SCAN+rVV10 single point, 5 runs (5 atoms): from 12 s (288 k-points, light settings) to 39 s (288 k-points, spin-polarised, light settings) on 4 vCPUs (AMD EPYC), summing to 1.9 min.", "Our DFT code, r²SCAN+rVV10 relaxation (5 atoms, 288 k-points, 6 steps): 62 s on 4 vCPUs (AMD EPYC).", "Our DFT code, r²SCAN+rVV10 single point with band energies, 2 runs (5 atoms, 450 k-points): 11 s (bands at 190 k-points) and 27 s (bands at 668 k-points) on 16 vCPUs (AMD EPYC).", "Our DFT code, r²SCAN+rVV10 single point with band energies, 2 runs (5 atoms, 450 k-points): 18 s (bands at 21 k-points) and 20 s (bands at 22 k-points) on 4 vCPUs (AMD EPYC).", "Our DFT code, r²SCAN+rVV10 single point with density of states (5 atoms, 196 k-points, 1,568-point k-mesh for the density of states): 21 s on 4 vCPUs (AMD EPYC).", "Our DFT code, r²SCAN+rVV10+SOC single point with density of states (5 atoms, 196 k-points, 1,568-point k-mesh for the density of states): 54 s on 16 vCPUs (AMD EPYC).", "Our DFT code, r²SCAN+rVV10+SOC single point with band energies (5 atoms, 196 k-points, bands at 10 k-points): 31 s on 16 vCPUs (AMD EPYC).", "Together these used 49 vCPU-minutes."]}}